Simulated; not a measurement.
{"formula": "GaSnPo", "space_group": "R-3m", "property": "relaxed structure and formation energy", "method": {"name": "r²SCAN+rVV10", "program": "our DFT code", "known_error": "On layered crystals in our tests, it missed measured formation enthalpies by 0.08 eV per atom and volumes by 1.9% on average."}, "notes": ["A learned potential took the relaxation's first steps, and DFT finished it. No distortion of lower symmetry was looked for, except any that an order of spins or orbitals brings, so the crystal may be unstable against one.", "The values with spin–orbit coupling rest on a further run, with no atom moved. All the others leave it out. In our tests on six compounds, our DFT code and VASP differed by 0.01 eV per atom on average in the coupling's effect on the formation energy.", "The hull is built from a list of measured and predicted phases of these elements, in the same method. Most of those were relaxed by a learned potential and then loosely by DFT, which in a few left the potential's cell as it was.", "Without spin–orbit coupling, which lowers free atoms of Tl, Pb, Bi and Po, the cohesive energy is too high.", "The density takes Po's mass number as 209.", "Our list of phases has no other structure of this formula, so none was compared.", "Nearly all the compounds of Po from which the hull is built are copies of like elements' compounds, so a missing competing phase is likelier than usual.", "Polonium has no stable isotope, so this crystal is radioactive."], "caution": "Some of these results are doubtful; see the notes after them.", "structure": {"cell": {"a": 4.385, "c": 36.361}, "sites": [["Ga", "6c", 0, 0, 0.247], ["Sn", "6c", 0, 0, 0.3188], ["Po", "6c", 0, 0, 0.1203]], "relaxed_in": "r²SCAN+rVV10", "before_relaxation": {"source": "a guess, made by putting other elements into another crystal's structure, with its cell estimated from like compounds, by learned potentials and a fit to DFT's volumes", "space_group": "R-3m", "cell": {"a": 4.403, "c": 37.897}, "sites": [["Ga", "6c", 0, 0, 0.249], ["Sn", "6c", 0, 0, 0.3188], ["Po", "6c", 0, 0, 0.1167]]}}, "values": {"formation_energy_eV_per_atom": -0.118, "energy_above_hull_meV_per_atom": 48, "cohesive_energy_eV_per_atom": 3.1, "band_gap_eV": 0.0, "states_at_fermi_level_per_eV_per_atom": 0.018, "unenhanced_sommerfeld_coefficient_mJ_per_K2_per_mol_of_atoms": 0.04, "density_g_per_cm3": 6.54, "volume_Å3_per_atom": 33.63, "magnetic_order": "none", "formation_energy_with_spin_orbit_eV_per_atom": -0.073, "band_gap_with_spin_orbit_eV": 0.0, "states_at_fermi_level_with_spin_orbit_per_eV_per_atom": 0.04, "dimensions_of_bonding": 2, "is_polar": false, "nearest_neighbours_Å": {"Ga–Sn": 2.61, "Ga–Po": 2.82}, "neighbours": {"Ga": "1 Sn at 2.61 Å and 3 Po at 2.82 Å", "Sn": "1 Ga at 2.61 Å and 3 Sn at 2.74 Å", "Po": "3 Ga at 2.82 Å"}, "lowest_mixture_of_other_formulas": [{"formula": "GaPo", "space_group": "C2/m", "share_of_atoms": 0.667, "formation_energy_eV_per_atom": -0.25, "structure_is_by_analogy": true}, {"formula": "Sn", "share_of_atoms": 0.333}], "energy_above_that_mixture_meV_per_atom": 48}, "notes_on_the_results": {"notes": ["The states at the Fermi level are averaged over about 0.1 eV. The mesh of k-points doesn't resolve so few, so they and the Sommerfeld coefficient are only rough.", "The strongest bonds, judged by their lengths, form layers, and the shortest contact between those is Po–Po at 4.22 Å.", "The formation energy is relative to α-Ga, grey Sn and simple cubic Po.", "The relaxed crystal is itself among the listed phases, one built by analogy with a form of GaGeTe.", "No moments survive from a start with parallel spins.", "Any gap is under 0.05 eV, as the valence and conduction bands touch or nearly do.", "With spin–orbit coupling it has no gap, as the valence and conduction bands overlap by at least 0.06 eV. Without it there is none, as they touch.", "Its bands, in r²SCAN+rVV10, touch or overlap only slightly, and that functional can close a real gap."]}, "run_times": {"relaxation_and_ground_state": ["The learned potential PET-MAD, first guess at the structure, which DFT may not use (6 atoms): 15 s on 4 vCPUs (AMD EPYC).", "Our DFT code, r²SCAN+rVV10 single point, 3 runs (6 atoms): from 7 s (100 k-points, light settings) to 44 s (64 k-points, spin-polarised) on 4 vCPUs (Intel Xeon), summing to 62 s.", "Our DFT code, r²SCAN+rVV10 relaxation (6 atoms, 100 k-points, 14 steps): 3.2 min on 4 vCPUs (Intel Xeon).", "Our DFT code, r²SCAN+rVV10 relaxation (6 atoms, 196 k-points, 7 steps): 42 s on 16 vCPUs (Intel Xeon).", "Our DFT code, r²SCAN+rVV10 single point with band energies, 5 runs (6 atoms, 98 k-points): from 13 s (bands at 43 k-points) to 35 s (bands at 55 k-points) on 4 vCPUs (Intel Xeon), summing to 1.9 min.", "Our DFT code, r²SCAN+rVV10 single point with band energies (6 atoms, 98 k-points, bands at 440 k-points): 24 s on 16 vCPUs (Intel Xeon).", "Our DFT code, r²SCAN+rVV10 single point with density of states (6 atoms, 100 k-points, 800-point k-mesh for the density of states): 34 s on 4 vCPUs (Intel Xeon).", "Our DFT code, r²SCAN+rVV10+SOC single point with density of states (6 atoms, 100 k-points, 800-point k-mesh for the density of states): 78 s on 16 vCPUs (Intel Xeon).", "Our DFT code, r²SCAN+rVV10+SOC single point with band energies (6 atoms, 100 k-points, bands at 11 k-points): 29 s on 16 vCPUs (Intel Xeon).", "Together these used 74 vCPU-minutes."]}}